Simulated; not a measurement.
{"formula": "Hf4AuC2Bi", "space_group": "P-6m2", "property": "Bader charges", "method": {"name": "r²SCAN, with Bader's analysis of the density", "program": "our DFT code", "known_error": "In our tests on over 100 crystals, our DFT code's and VASP's mean charges of an element differed by 0.01 e in the median, and by about 0.3 e at most, in perchlorates, where our DFT code's match a calculation with all the electrons."}, "notes": ["Sites are numbered by element in the order of the structure's list, and are given only where an element's atoms differ by 0.05 e or more.", "A Bader charge is not an oxidation state: in a salt it's usually smaller, and in an alloy it also counts how the atoms share the space.", "Our own script averages the atoms' charges, and gives any maximum of the density on a bond between two like atoms of a non-metal or metalloid to those atoms.", "Electrons between the atoms, as in an electride, count as an atom's unless the density has a maximum there.", "The values leave out spin–orbit coupling."], "structure": {"cell": {"a": 3.355, "c": 14.127}, "sites": [["Hf", "2g", 0, 0, 0.3296], ["Hf", "2h", "1/3", "2/3", 0.1557], ["Au", "1a", 0, 0, 0], ["C", "2i", "2/3", "1/3", 0.2449], ["Bi", "1d", "1/3", "2/3", 0.5]], "relaxed_in": "r²SCAN", "starting_structure": "a calculated one from the Open Quantum Materials Database"}, "values": {"mean_charges_e": {"Hf": 1.72, "Au": -1.42, "C": -2.28, "Bi": -0.91}, "charges_of_unlike_sites_e": {"Hf1": 1.62, "Hf2": 1.82}, "mean_basin_volumes_Å3": {"Hf": 13.5, "Au": 26.4, "C": 14.5, "Bi": 28.4}}, "ground_state": {"method": "r²SCAN", "program": "our DFT code", "energy_above_hull_meV_per_atom": 72, "magnetic_order": "none"}, "run_times": {"this_property": ["Our DFT code, r²SCAN single point with Bader charges (8 atoms, 900 k-points): 74 s on 4 vCPUs (Intel Xeon)."]}}